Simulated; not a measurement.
{"formula": "Y3Al2Sn2", "space_group": "Immm", "property": "plasma frequency and Fermi velocity", "method": {"name": "r²SCAN", "program": "The DFT code and BoltzTraP2 26.3.1", "known_error": "In our tests on 28 metals, its plasma frequencies missed the measured ones by 13% in the median and were mostly too high, most of all in the magnets Fe and FeSn, at 1.7 and 2.6 times the measured."}, "notes": ["BoltzTraP2 interpolated the bands from 214 irreducible k-points. The sums over the Fermi surface are at 300 K, without spin–orbit coupling. The plasma frequency is Drude's, unscreened. All electrons are taken to have one mean free path λ, which isn't calculated. Correlations that make electrons heavier are left out."], "values": {"plasma_frequency_eV": 3.11, "rms_fermi_velocity_1e5_m_per_s": 3.94, "resistivity_times_mean_free_path_1e-16_ohm_m2": 21.3, "lowest_plasma_frequency_eV": 2.66, "highest_plasma_frequency_eV": 3.77, "resistivity_times_mean_free_path_along_best_axis_1e-16_ohm_m2": 15.0, "resistivity_times_mean_free_path_along_worst_axis_1e-16_ohm_m2": 28.5}, "structure": {"cell": {"a": 4.25, "b": 4.374, "c": 19.123}, "sites": [["Y", "2a", 0, 0, 0], ["Y", "4j", 0.5, 0, 0.1848], ["Al", "4i", 0, 0, 0.4355], ["Sn", "4j", 0.5, 0, 0.3501]], "relaxed_in": "r²SCAN", "starting_structure": "a calculated one from the Alexandria database"}, "ground_state": {"method": "r²SCAN", "program": "dft", "energy_above_hull_meV_per_atom": 58, "magnetic_order": "none"}, "notes_on_the_results": {"notes": ["The plasma frequency is 3.77 eV along a, 2.78 along c and 2.66 along b, with a root mean square of 3.11. On their own k-mesh, these sums have 0.61 states per eV and atom at the Fermi level.", "The resistivity times λ is 15.0 × 10⁻¹⁶ Ω m² along a, 25.8 along c and 28.5 along b, with a harmonic mean of 21.3."]}, "run_times": {"this_property": ["r²SCAN single point with band energies (7 atoms, 243 k-points, bands at 82 k-points): 13 s on 4 vCPUs (AMD EPYC).", "r²SCAN single point with band energies, 2 runs (7 atoms, 243 k-points): 7 s (bands at 214 k-points) and 8 s (bands at 320 k-points) on 16 vCPUs (AMD EPYC).", "BoltzTraP2, band interpolation and Boltzmann transport, 2 runs (7 atoms, 4 bands): 3 s (82 irreducible k-points) and 3 s (214 irreducible k-points) on 4 vCPUs (AMD EPYC).", "Together these used 5.3 vCPU-minutes."]}}